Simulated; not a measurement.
{"formula": "Co4Ni7Ir", "space_group": "P-1", "property": "electric field gradients and quadrupole couplings", "method": {"name": "r²SCAN", "program": "our DFT code", "known_error": "These runs use our DFT code's usual PAW data, as the ground state did."}, "notes": ["The gradients are for atoms at rest. Vzz is the tensor's principal value of largest size. A coupling is the size of eQVzz/h, for the isotope's tabulated quadrupole moment Q (Stone, IAEA, INDC(NDS)-0833, 2021). A site's number counts its element's sites in the structure's order.", "Spin–orbit coupling is left out, which can move the gradients at and beside Ir. In our tests it moved some heavy elements' by next to nothing, and Bi's in Bi₂Se₃ by over half.", "The gradients are those of the magnetic state, whose order, uneven filling of the orbitals or slight distortion can give a site a gradient or an asymmetry that the structure's symmetry forbids. Where it makes a site's atoms differ, the largest is given. An NQR line leaves out the hyperfine field of that order, which would split it.", "The remaining notes are on the crystal's structure and ground state.", "r²SCAN puts the magnetic metals Cr, Fe and Co too low in energy beside many of their compounds, so one that has been made can seem unstable, most of all where that element is among its competing phases.", "r²SCAN can give a metal moments that are too large, or that the real one lacks, and can choose the wrong order."], "caution": "Some of these results are doubtful; see the notes after them.", "structure": {"cell": {"a": 4.276, "b": 5.049, "c": 6.523, "alpha": 79.08, "beta": 72.69, "gamma": 89.77}, "sites": [["Co", "2i", 0.0043, 0.6685, 0.3388], ["Co", "2i", 0.4994, 0.9158, 0.3379], ["Ni", "1a", 0, 0, 0], ["Ni", "2i", 0.0002, 0.8382, 0.6644], ["Ni", "2i", 0.5001, 0.4159, 0.3373], ["Ni", "2i", 0.4994, 0.7558, 0.9993], ["Ir", "1c", 0, 0.5, 0]], "relaxed_in": "r²SCAN", "starting_structure": "a calculated one from the Alexandria database"}, "values": {"sites": {"Co1": {"Vzz_1e21_V_per_m2": 2.1, "asymmetry": 0.36, "isotope": "59Co", "quadrupole_coupling_size_MHz": 21.3, "highest_NQR_line_MHz": 4.5}, "Co2": {"Vzz_1e21_V_per_m2": 2.71, "asymmetry": 0.22, "isotope": "59Co", "quadrupole_coupling_size_MHz": 27.5, "highest_NQR_line_MHz": 5.86}, "Ni1": {"Vzz_1e21_V_per_m2": 1.72, "asymmetry": 0.88, "isotope": "61Ni", "quadrupole_coupling_size_MHz": 6.75, "highest_NQR_line_MHz": 3.78}, "Ni2": {"Vzz_1e21_V_per_m2": -1.31, "asymmetry": 0.19, "isotope": "61Ni", "quadrupole_coupling_size_MHz": 5.12, "highest_NQR_line_MHz": 2.58}, "Ni3": {"Vzz_1e21_V_per_m2": 1.5, "asymmetry": 0.35, "isotope": "61Ni", "quadrupole_coupling_size_MHz": 5.87, "highest_NQR_line_MHz": 3.0}, "Ni4": {"Vzz_1e21_V_per_m2": -1.53, "asymmetry": 0.74, "isotope": "61Ni", "quadrupole_coupling_size_MHz": 6.01, "highest_NQR_line_MHz": 3.27}, "Ir": {"Vzz_1e21_V_per_m2": -3.46, "asymmetry": 0.35, "Vzz_axis": "at 49° to its shortest bond (to Ni)", "isotope": "191Ir", "quadrupole_coupling_size_MHz": 68.2, "highest_NQR_line_MHz": 34.8}}}, "ground_state": {"method": "r²SCAN", "program": "our DFT code", "energy_above_hull_meV_per_atom": 16, "magnetic_order": "ferromagnetic"}, "notes_on_the_results": {"notes": ["By Löwdin's projections in our DFT code, Ir's d orbitals hold 8.12 electrons, and dxy + dx²−y² − (dxz + dyz)/2 − dz² is −0.01, with z along the axis of Vzz. These counts move charge from anions to cations, so they compare only between sites with like neighbours, and to about 0.03 electron. A positive imbalance makes Vzz more positive, but uneven p orbitals, which aren't counted, often outweigh it.", "The gradient at Ir is less sure than the known error says.", "The gradient at Ni1, Ni2, Ni3 and Ni4 is less sure than the known error says. In our repeats of gradients over 0.3 × 10²¹ V/m² that passed our other checks, our DFT code's and VASP's sizes differed by over a quarter at 17 of 48 sites of Ni, against 4% of the sites of most other elements.", "At Co1, Co2, Ni1, Ni2, Ni3 and Ni4, a coarser mesh of k-points may change the gradient by up to a quarter, or by 0.04 × 10²¹ V/m² where it is small.", "Where the asymmetry is near 1, Vzz's sign and axis say little."]}, "run_times": {"this_property": ["Our DFT code, r²SCAN single point with electric field gradients (12 atoms, 1,512 k-points, spin-polarised): 6.4 min on 16 vCPUs (Intel Xeon).", "Our DFT code, r²SCAN single point with electric field gradients on a coarser k-mesh as a check (12 atoms, 700 k-points, spin-polarised): 1.8 min on 16 vCPUs (Intel Xeon).", "Our DFT code, r²SCAN single point (12 atoms, 700 k-points, spin-polarised): 2.9 min on 16 vCPUs (AMD EPYC).", "Together these used 2.9 vCPU-hours."]}}